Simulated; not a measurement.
{"film": "amorphous In–Zn oxide (In:Zn = 5:1)", "defect": "one added H", "method": "Plane-wave PAW DFT in VASP 6.6.1, with the potentials In_d, Ga_d_GW, Zn, O and H, at 450 eV, in a periodic amorphous cell of about 72 metal atoms, made self-consistent at the one k-point (¼, ¼, ¼). Each run begins with a rough one in PBEsol, which in a charged cell gives a BRMIX warning, as it starts from neutral atoms. Every run is a single point at a structure that r²SCAN relaxed in our DFT code, in a cell that a learned potential had quenched. A defect's structure is a minimum from a search about one site. It needn't be the lowest there, nor its charge the stable one. The cell has one defect for about 100 O, and a uniform background cancels any charge. Its O are matched to the perfect film's by the least movement, which also names any vacant site, and a distance from the defect is from the nearest of that site and its H. The O K edge is the absorption of X-rays by one O's 1s electron, in the dipole approximation, as the mean of three polarisations. The cell is made self-consistent, without spin, with a whole 1s electron or half of one taken from that O and from the cell, in the meta-GGA r²SCAN or LAK. With that density held, the empty levels are found at four special k-points. A line's energy is its level, plus the cost in total energy of the whole hole in the same functional, plus one constant for each method, which puts crystalline ZnO's highest peak at 537.6 eV, the median of seven published spectra, which span 1.1 eV. Lines are Gaussians, 1 eV wide at half height, and there are no vibrations or excitations of a second electron. Everything is for 528 to 548 eV. The edge is where the cross-section first reaches 0.25 Mb, the mean energy is weighted by it, and a peak is a maximum that stands out by 3% of the highest. An initial-state shift is the depth of r²SCAN's 1s level with no hole, less the mean in the perfect cell. For that, the levels of the half of the atoms that lie furthest from the defect are aligned with the perfect cell's. The O is the hydroxyl's, or at a vacancy the one within 4 Å whose level the vacancy changes most, up or down. It's compared with the O at the same site of the perfect film. A film's spectrum would be the mean over all its O. The initial-state shifts aren't corrected for the charged defect's periodic images or background. In, Ga and Zn count as bonded to O within 2.65, 2.35 and 2.5 Å, and to H within 2.45, 2.2 and 2.25, and H to O within 1.3.", "film's_making": "The film is modelled by 7 cubic, periodic and stoichiometric cells of 174 atoms, with no surface and no hydrogen of their own. A learned potential cooled each from a melt, at 30 K/ps from 1,900 to 700 K, at no pressure. Most compositions were cooled more slowly, but those like this one then tend to crystallise. 1 more of this film's cells was dropped for beginning to crystallise. r²SCAN relaxed the cells to zero pressure, though a cube keeps a shear stress of about 1 GPa, and aged them: it put a vacancy (neutral, and +2) or a proton at each O, or a hydride beside each metal atom, relaxed, undid that and relaxed again, and kept any form that was over 0.04 eV lower with no O–O or metal–metal bond. A wider search can still find lower ones. A sputtered or ALD film isn't made so, and its structure may differ.", "known_errors": "At three sites in r²SCAN with a whole hole, a 3×3×3 mesh in place of the four k-points changed the cross-section by 1% on average, and moved the edge and peaks by at most 0.1 eV, though a faint peak can come or go. No larger cell was tried, and no second code has repeated a spectrum.", "lab_check": "Six measured peaks of crystalline β-Ga₂O₃, In₂O₃ and Mg(OH)₂ were compared with our nearest ones. On the scale that we had fixed beforehand, from the highest peaks of ZnO and MgO, r²SCAN's with a whole hole were 1.0 eV off on average, or 30% of the peaks' spacing, which misses our bar of 15%. That matched different peaks of MgO, so after seeing the spectra we set the scale here on ZnO alone. On it the miss is 0.5 eV (15%) with a whole hole in either functional, which is no fresh test. Half a hole does as well on the oxides, but gives no separate first peak in the hydroxide. The heights weren't checked, and we found no measured spectrum of a film like these or of a defect.", "series": "O K edges: added H atoms in amorphous In–Zn oxide (In:Zn = 5:1)", "cell": {"name": "cell 2, site 88", "atoms_with_no_defect": "In60 Zn12 O102", "side_Å": 13.31, "film's_density_g/cm³": 6.63}, "charge": "+1", "hydrogen_is": "a hydroxyl", "atoms_within_4_Å_of_the_defect_or_described_below,_by_their_numbers_in_this_cell,_xyz_in_Å": "H 174: 0.00 0.00 0.00; O 129: -0.90 0.06 0.34; Zn 70: -2.43 -0.17 -0.99; O 142: 0.74 1.36 -2.17; In 50: -1.25 1.79 1.64; Zn 64: -1.21 -1.15 2.21; O 112: 1.97 1.99 0.17; O 170: 1.81 -1.31 -1.75; In 13: 2.58 0.59 -1.22; In 39: -0.03 -1.54 -2.83; In 33: 0.52 3.05 -1.00; O 88: -0.59 -2.77 1.68; O 96: -0.36 -3.16 -1.38; O 79: -1.09 0.42 3.31; O 116: -1.26 3.30 0.04; Zn 66: -1.79 -3.05 0.13; O 91: -2.07 -1.19 -2.69; O 124: -3.25 -1.62 0.02; O 107: 0.46 2.70 2.44; O 101: -3.32 1.45 0.96; In 22: 1.74 -3.34 -0.86", "O": "atom 129", "is": "a hydroxyl's O", "neighbours_(and_how_many_O_each_metal_has)": "Zn at 2.04 Å (4 O), In at 2.20 Å (6 O), Zn at 2.25 Å (4 O); H at 0.965 Å", "from_the_defect_Å": 0.97, "in_the_perfect_film": "Zn at 1.93 Å (4 O), Zn at 1.99 Å (4 O), In at 2.07 Å (6 O)", "moved_from_there_Å": 0.06, "initial-state_shift_in_r²SCAN_eV": 1.35, "of_which_the_change_from_the_perfect_film_eV": 1.79, "absorption_in_the_perfect_film": {"cross-section_in_Mb_at_every_0.5_eV_from_528_eV": {"r²SCAN, whole hole": "0.00 0.00 0.00 0.01 0.04 0.09 0.20 0.33 0.50 0.71 0.85 0.89 0.89 0.83 0.85 0.88 0.80 0.68 0.54 0.48 0.51 0.52 0.51 0.52 0.50 0.47 0.45 0.38 0.32 0.35 0.40 0.41 0.40 0.37 0.34 0.37 0.40 0.40 0.37 0.37 0.40", "r²SCAN, half a hole": "0.00 0.00 0.01 0.03 0.07 0.14 0.23 0.35 0.51 0.68 0.83 0.93 0.89 0.84 0.94 1.07 1.10 0.92 0.72 0.66 0.65 0.61 0.62 0.65 0.63 0.62 0.55 0.43 0.40 0.44 0.48 0.50 0.47 0.41 0.41 0.44 0.44 0.41 0.40 0.42 0.42", "LAK, whole hole": "0.00 0.00 0.00 0.01 0.04 0.10 0.21 0.35 0.55 0.76 0.87 0.89 0.87 0.78 0.80 0.85 0.78 0.65 0.50 0.45 0.48 0.50 0.49 0.51 0.50 0.46 0.42 0.35 0.31 0.33 0.38 0.40 0.39 0.36 0.34 0.36 0.40 0.40 0.37 0.38 0.40"}, "peaks_in_eV_(and_Mb)": {"r²SCAN, whole hole": "533.7 (0.89), 535.4 (0.88), 538.4 (0.53), 543.6 (0.41), 546.2 (0.41)", "r²SCAN, half a hole": "533.6 (0.94), 535.8 (1.11), 539.5 (0.65), 543.5 (0.50), 545.8 (0.45)", "LAK, whole hole": "533.6 (0.89), 535.4 (0.85), 539.6 (0.51), 543.5 (0.40), 546.2 (0.40)"}, "edge_eV": {"r²SCAN, whole hole": 531.2, "r²SCAN, half a hole": 531.12, "LAK, whole hole": 531.16}, "mean_energy_eV": {"r²SCAN, whole hole": 538.26, "r²SCAN, half a hole": 538.36, "LAK, whole hole": 538.2}}, "absorption_with_the_defect": {"cross-section_in_Mb_at_every_0.5_eV_from_528_eV": {"r²SCAN, whole hole": "0.00 0.00 0.00 0.00 0.00 0.00 0.00 0.00 0.02 0.07 0.17 0.31 0.56 0.89 1.23 1.51 1.44 1.15 0.88 0.80 0.82 0.77 0.71 0.64 0.58 0.55 0.51 0.49 0.44 0.39 0.37 0.36 0.34 0.37 0.43 0.46 0.42 0.38 0.37 0.39 0.45", "r²SCAN, half a hole": "0.00 0.00 0.00 0.00 0.00 0.00 0.00 0.01 0.02 0.05 0.10 0.18 0.31 0.50 0.77 1.10 1.37 1.27 0.96 0.98 1.11 1.09 0.98 0.87 0.82 0.76 0.70 0.66 0.59 0.52 0.48 0.43 0.41 0.45 0.50 0.49 0.47 0.44 0.42 0.45 0.50", "LAK, whole hole": "0.00 0.00 0.00 0.00 0.00 0.00 0.00 0.00 0.03 0.12 0.25 0.39 0.62 0.93 1.22 1.43 1.33 1.07 0.87 0.79 0.83 0.77 0.68 0.62 0.55 0.51 0.48 0.47 0.43 0.37 0.36 0.36 0.34 0.35 0.40 0.44 0.42 0.39 0.37 0.39 0.44"}, "peaks_in_eV_(and_Mb)": {"r²SCAN, whole hole": "535.6 (1.53), 545.4 (0.46)", "r²SCAN, half a hole": "536.1 (1.40), 538.2 (1.12), 545.1 (0.50)", "LAK, whole hole": "535.6 (1.43), 538.0 (0.83), 545.6 (0.44)"}, "edge_eV": {"r²SCAN, whole hole": 533.31, "r²SCAN, half a hole": 533.78, "LAK, whole hole": 533.0}, "mean_energy_eV": {"r²SCAN, whole hole": 539.07, "r²SCAN, half a hole": 539.71, "LAK, whole hole": 538.99}}, "change_from_the_perfect_film_eV": {"edge": {"r²SCAN, whole hole": 2.11, "r²SCAN, half a hole": 2.67, "LAK, whole hole": 1.84}, "mean energy": {"r²SCAN, whole hole": 0.81, "r²SCAN, half a hole": 1.35, "LAK, whole hole": 0.79}}, "run_times": ["r²SCAN ground state, with core levels and field gradients, in VASP, 2 runs (174 to 175 atoms): 461 to 627 s each on 16 vCPUs (AMD EPYC).", "r²SCAN single point with a core hole, and its absorption at that density, in VASP, 2 runs (174 to 175 atoms): 2,119 to 2,317 s each on 16 vCPUs (AMD EPYC).", "r²SCAN single point with half a core hole, and its absorption at that density, in VASP, 2 runs (174 to 175 atoms): 1,576 to 2,435 s each on 16 vCPUs (AMD EPYC).", "LAK single point with a core hole, and its absorption at that density, in VASP, 2 runs (174 to 175 atoms): 1,733 to 2,735 s each on 16 vCPUs (AMD EPYC, Intel Xeon).", "LAK ground state, with core levels and field gradients, in VASP, 2 runs (174 to 175 atoms): 980 to 1,045 s each on 16 vCPUs (AMD EPYC)."]}